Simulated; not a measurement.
{"formula": "Y2CoRuZn", "space_group": "Imm2", "property": "magnetic ground state among collinear orders", "method": {"name": "r²SCAN", "program": "dft", "known_error": "On metals of V to Ni other than oxides and halides in our tests, it told rightly whether a magnet has a net moment or is an antiferromagnet in 82 of 96, made strong magnets' net moments 14% too large on average, and gave moments to 13 of 22 that have no magnetic order. Its competing phases and elements may have used one too. Put on one zero, their energies agreed within 0.13 meV per atom in nine of ten, but about one magnetic run in fifty ended in another state."}, "notes": ["The moments are spins alone, and a site's is that within a sphere whose radius is about 0.4 of its atom's shortest bond.", "r²SCAN puts the magnetic metals Cr, Fe and Co too low in energy beside many of their compounds, so one that has been made can seem unstable, most of all where that element is among its competing phases.", "Plain r²SCAN's moments in the antiferromagnetic metals that we tested were about right where the measured ones are large, but 1 to 2 μB too high where those are about 2 μB or less. Plain r²SCAN also gives moments, small or large, to many metals that have no magnetic order."], "caution": "Some of these results are doubtful; see the notes after them.", "structure": {"cell": {"a": 4.326, "b": 8.532, "c": 5.238}, "sites": [["Y", "4d", 0, 0.3033, 0], ["Co", "2a", 0, 0, 0.2501], ["Ru", "2a", 0, 0, 0.7217], ["Zn", "2b", 0, 0.5, 0.4997]], "relaxed_in": "r²SCAN", "starting_structure": "a calculated one from the Open Quantum Materials Database"}, "values": {"magnetic_order": "antiferromagnetic", "kind_of_order_is_decided_in_this_method": false, "net_moment_μB_per_formula_unit": 0.0, "site_moments_μB": {"Co": [1.52, -1.52], "Ru": [0.43, -0.43], "Zn": [0.03, -0.03]}, "list_of_orders": [{"order": "parallel spins", "energy_meV_per_magnetic_atom": 0}, {"order": "the ground state's order (spins opposed in none of the Co–Co pairs at 4.31 Å, none at 5.23 Å and all at 5.46 Å)", "energy_meV_per_magnetic_atom": 2.0}, {"order": "spins opposed in half of the Co–Co pairs at 4.31 Å, none at 5.23 Å and 1/4 at 5.46 Å", "energy_meV_per_magnetic_atom": 4.5}, {"order": "spins opposed in all of the Co–Co pairs at 4.31 Å, none at 5.23 Å and half at 5.46 Å", "energy_meV_per_magnetic_atom": 55}]}, "ground_state": {"method": "r²SCAN", "program": "dft", "energy_above_hull_meV_per_atom": 42}, "notes_on_the_results": {"notes": ["By their coarse meshes of k-points, the list's energies can be several meV off.", "The magnetic order is undecided, since the lowest states are too close to rank with confidence. One of them has a net moment of 1.5 μB per formula unit, and the values are for another. Spins are parallel out to 5.24 Å, and opposed in all of the Co–Co pairs at 5.45 Å and in none at 6.79 Å. The spins form alternating (010) layers, 4.3 Å apart.", "This is the lowest state found from eight collinear starts. The list's distances and energies, per Co, are from rougher runs with fewer k-points, on the structure relaxed from parallel spins. With the two compared states relaxed and with the full k-points, this state lies 0.9 meV per Co below parallel spins. The list leaves out further states, from +76 up.", "By our own fit to the orders' energies, the couplings compete. So a non-collinear order, which this search leaves out, is likely to be lower."]}}